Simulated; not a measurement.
{"formula": "RhPtAu2", "space_group": "P4mm", "property": "magnetic moments under pressure", "method": {"name": "r²SCAN, from cells of slightly less and more volume with the shape and atoms relaxed, at 0 K", "program": "dft", "known_error": "In our tests of r²SCAN on three strongly magnetic metals, the net moment's fall with pressure was within 12% of the measured one in two of them, but three times too small in YFe₂, and in 29 crystals whose d ln m/d ln V was 1 or more, another meta-GGA found no magnetic order in half, and typically differed by a factor of two in the rest."}, "notes": ["The values leave out spin–orbit coupling.", "The remaining notes are on the crystal's structure and ground state.", "The magnetic orders were compared without spin–orbit coupling, which is strong on Rh, and can change which is lowest.", "r²SCAN can give a metal moments that are too large, or that the real one lacks, and can choose the wrong order."], "values": {"log_moment_slope_with_log_volume": 1.83, "hydrostatic_bulk_modulus_GPa": 190}, "structure": {"cell": {"a": 2.815, "c": 8.118}, "sites": [["Rh", "1a", 0, 0, 0], ["Pt", "1b", 0.5, 0.5, 0.2242], ["Au", "1a", 0, 0, 0.4824], ["Au", "1b", 0.5, 0.5, 0.7508]], "relaxed_in": "r²SCAN", "starting_structure": "a calculated one from the Alexandria database"}, "ground_state": {"method": "r²SCAN", "program": "dft", "energy_above_hull_meV_per_atom": 64, "magnetic_order": "antiferromagnetic"}, "notes_on_the_results": {"notes": ["With 2% less and more volume (steps of 0.02 in ln V), and the shape and atoms relaxed, in the same magnetic order, the pressure changes by +4.04 and −3.56 GPa, which is a bulk modulus of 190 GPa. Each 1% of volume changes a by 0.31% and c by 0.38%.", "The integral of the spin density's size, which is 0.40 μB per atom, changes by −3.56% when squeezed and by +3.77% when stretched, so d ln m/d ln V is 1.83."]}, "run_times": {"this_property": ["r²SCAN relaxation in a fixed cell, 7 runs (8 atoms, 676 k-points, spin-polarised): from 15 s (1 step) to 40 s (4 steps) on 16 vCPUs (Intel Xeon), summing to 3.2 min."]}}